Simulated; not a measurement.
{"formula": "Al(NH3)2I3", "space_group": "C2/m", "property": "refractive index and optical absorption", "method": {"name": "r²SCAN with spin–orbit coupling, by independent particles, with the shift that would give HSE06's gap without the coupling, and without excitons, local fields or phonons", "program": "dft", "known_error": "In our tests it missed 15 measured gaps of compounds of Tl, Pb or Bi by 0.4 eV on average, mostly too low, and eight refractive indices were 4% too high."}, "notes": ["Each transition is smeared by 0.1 eV, which limits how well an onset is placed.", "Local fields would lower the index and the absorption most for light polarised perpendicular to its chains.", "The onsets share the error of HSE06's gap. In our tests on 150 semiconductors to which it gave 1 to 4 eV, HSE06 missed the measured gap by 0.3 eV on average, and was up to about 1 eV too narrow in ionic ones.", "The remaining notes are on the crystal's structure and ground state.", "The gap in r²SCAN+rVV10 is typically 20 to 30% too narrow, by our tests."], "values": {"refractive_index_at_long_wavelengths": 1.95, "electronic_permittivity": 3.78, "refractive_index_at_589_nm": 2.01, "refractive_index_at_589_nm_by_polarisation": {"at 3° from c": 1.86, "nearly perpendicular to the bc plane": 2.07, "along b": 2.08}, "birefringence_at_long_wavelengths": 0.195, "birefringence_at_589_nm": 0.227, "abbe_number": 21, "onset_of_direct_absorption_at_1_per_μm_eV": 3.54, "onset_above_band_gap_eV": 0.38, "onset_of_direct_absorption_at_10_per_μm_eV": 4.82, "direct_absorption_at_589_nm_per_μm": 0, "efficiency_of_an_ideal_solar_cell_0.5_μm_thick_by_direct_absorption_percent": 1.1}, "structure": {"cell": {"a": 11.984, "b": 5.642, "c": 7.806, "beta": 129.05}, "sites": [["Al", "2a", 0, 0, 0], ["N", "4i", 0.0125, 0, 0.758], ["H", "4i", 0.0869, 0, 0.3938], ["H", "8j", 0.0666, 0.1459, 0.7659], ["I", "2b", 0, 0.5, 0], ["I", "4i", 0.292, 0, 0.2967]], "relaxed_in": "r²SCAN+rVV10", "starting_structure": "a calculated one, made by putting other elements into a structure from the Materials Project or the Crystallography Open Database and relaxing it with the learned potential PET-OMat"}, "ground_state": {"method": "r²SCAN+rVV10", "program": "dft", "energy_above_hull_meV_per_atom": 32, "magnetic_order": "none"}, "notes_on_the_results": {"notes": ["Every transition is moved up by 0.47 eV, which without the coupling would make the least direct gap 3.66 eV, as in HSE06. The coupling narrows r²SCAN's least direct gap by 0.27 eV, to 2.92 eV, which the shift makes 3.39 eV. It narrows r²SCAN's band gap by 0.08 eV, and the same change turns the 3.23 eV in HSE06 into 3.16 eV.", "Some polarisation reaches 1 per μm at 3.43 eV, and at 4.03 eV all of them do, a spread of 0.60 eV. The first polarisation lies perpendicular to the bc plane and the last along c, 88° apart.", "Up to 10 eV, the mean ε₂, smoothed by 0.1 eV, has a peak of 7.5 at 7.2 eV.", "Sunlight (AM1.5G) offers 1.2 mA/cm² above the band gap of 3.16 eV, of which a film 500 nm thick on a mirror, with no reflection at its front, absorbs 0.4 by direct transitions. With only the radiative loss of a perfect absorber with that gap, a film's efficiency would be 1.1%.", "Without the coupling, by the same functional and shift, absorption would reach 1 per μm at 3.73 eV, which is 0.50 eV above its band gap of 3.23 eV; the spread between polarisations would be 0.38 eV; the index at 589 nm would be 2.00; the Abbe number would be 22.0; a film's efficiency would be 0.4%."]}, "run_times": {"this_property": ["r²SCAN single point, 2 runs (12 atoms): 8 s (45 k-points) and 19 s (200 k-points) on 4 vCPUs (Intel Xeon).", "r²SCAN single point with band energies (12 atoms, 45 k-points, bands at 104 k-points): 4 s on 16 vCPUs (AMD EPYC).", "r²SCAN single point with band energies (12 atoms, 45 k-points, bands at 40 k-points): 11 s on 4 vCPUs (Intel Xeon).", "HSE06 single point with band energies (12 atoms, 45 k-points, bands at 7 k-points): 16 s on 16 vCPUs (Intel Xeon).", "r²SCAN+SOC single point with band energies (12 atoms, 45 k-points, with a search for the band edges over many further k-points): 10 s on 16 vCPUs (Intel Xeon).", "r²SCAN+SOC single point with independent-particle optics (12 atoms, 75 k-points, 2,025-point k-mesh for the optics, 154 bands): 5.2 min on 16 vCPUs (Intel Xeon).", "r²SCAN single point with independent-particle optics (12 atoms, 75 k-points, 2,025-point k-mesh for the optics, 77 bands): 38 s on 16 vCPUs (Intel Xeon).", "r²SCAN single point with independent-particle optics (12 atoms, 75 k-points, 77 bands, k·p interpolation between the k-points): 51 s on 4 vCPUs (Intel Xeon).", "Together these used 1.8 vCPU-hours."]}}